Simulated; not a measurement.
{"formula": "Co3InSnS2", "space_group": "R-3m", "property": "self-trapping of a carrier as a small polaron", "of": {"carrier": "electron"}, "method": {"name": "r²SCAN supercell at one k-point, searched from several distortions in PBEsol, with the carrier's self-interaction avoided by taking its energy from an orbital of the distorted, neutral cell and its forces from a run with a twentieth of it", "program": "VASP 6.6.1, with our DFT code for the permittivities", "known_error": "In 34 cases in oxides and halides, of which only three were free holes, it agreed with measurement on whether a carrier traps itself."}, "notes": ["The values leave out spin–orbit coupling.", "The remaining notes are on the crystal's structure and ground state.", "r²SCAN puts the magnetic metals Cr, Fe and Co too low in energy beside many of their compounds, so this crystal's energy above the hull may be too high."], "caution": "The crystal's structure or ground state is in some doubt; see the notes after the results.", "structure": {"cell": {"a": 5.252, "c": 13.528}, "sites": [["Co", "9d", 0.5, 0, 0.5], ["In", "3a", 0, 0, 0], ["Sn", "3b", 0, 0, 0.5], ["S", "6c", 0, 0, 0.279]], "relaxed_in": "r²SCAN", "starting_structure": "a calculated one from the Materials Project"}, "values": {"trapping_energy_eV": 0.0}, "ground_state": {"method": "r²SCAN", "program": "our DFT code", "energy_above_hull_meV_per_atom": 34, "magnetic_order": "none"}, "notes_on_the_results": {"notes": ["The supercell has 56 atoms, and its images lie 10.5 Å apart. In that cell, at one mean-value k-point, away from Γ, VASP relaxed one starting distortion with PBEsol, in which it never bound the electron, and then that one with r²SCAN. In r²SCAN, at that k-point, the undistorted cell's lowest empty orbital is 99% on Co, counting only what lies within spheres about the atoms, which would miss much of it if it is s-like.", "No self-trapped electron was found. From the likeliest starting structure it spread too far to count as localised in both functionals, even when the forces that it exerts on the atoms were artificially increased. So the trapping energy is given as 0. A large polaron, wider than the cell, isn't ruled out.", "A starting distortion around a single atom was calculated for Co, and for no other element. Co is kept low-spin, though an electron may really make it high-spin.", "The remaining notes are on the crystal's structure and ground state.", "In r²SCAN, a gap as narrow as this crystal's is often half the real one, or less."]}, "run_times": {"this_property": ["Our DFT code, r²SCAN single point (7 atoms, 108 k-points): 7 s on 4 vCPUs (AMD EPYC).", "Our DFT code, r²SCAN DFPT Γ-point phonons, permittivity and Born charges with their ground state (7 atoms, 7×7×7 k-mesh, further k-points of its own for the field's response): 45 s on 16 vCPUs (AMD EPYC)."]}}